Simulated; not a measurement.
{"formula": "FeC4O2N2H9S", "space_group": "C2/m", "property": "a calculation that gave no result", "of": {"calculation": "a fit to the energies of spin orders", "settings": {"transition": "Néel"}}, "method": {"name": "a fit to the energies of spin orders, for the crystal as relaxed in r²SCAN+rVV10", "program": "The DFT code for the ground state"}, "notes": ["The remaining notes are on the crystal's structure and ground state.", "Without a U, the gap in r²SCAN+rVV10 of a compound with moments on an open d shell can be several times too narrow.", "r²SCAN+rVV10 can choose the wrong magnetic order, or give one to a crystal that really has none."], "structure": {"cell": {"a": 11.599, "b": 12.212, "c": 5.632, "beta": 109.18}, "sites": [["N", "8j", 0.069, 0.1779, 0.2556], ["H", "4i", 0.3888, 0, 0.5214], ["H", "8j", 0.0569, 0.3955, 0.8102], ["H", "8j", 0.1575, 0.3947, 0.1247], ["H", "8j", 0.196, 0.3232, 0.8869], ["H", "8j", 0.2499, 0.4276, 0.5498], ["Fe", "4g", 0, 0.1084, 0], ["C", "4i", 0.2874, 0, 0.131], ["C", "4i", 0.2926, 0, 0.4031], ["C", "8j", 0.1529, 0.3969, 0.9284], ["O", "8j", 0.1111, 0.2417, 0.4148], ["S", "4i", 0.1288, 0, 0.8984]], "relaxed_in": "r²SCAN+rVV10", "starting_structure": "a measured one from the Crystallography Open Database"}, "ground_state": {"method": "r²SCAN+rVV10", "program": "dft", "energy_above_hull_meV_per_atom": 332, "magnetic_order": "antiferromagnetic"}, "notes_on_the_results": {"notes": ["The calculation in r²SCAN+rVV10 gave no ordering temperature. The couplings were to be fitted to the energies of collinear orders. 13 runs were made, in cells of up to 76 atoms, of which 8 are left out, for moments that changed their sizes or directions. The k-meshes have 12 to 24 points. That leaves too few to fix the couplings, so there are no values. Spins that turn over or change size with their order don't follow a Heisenberg model.", "The remaining notes are on the crystal's structure and ground state.", "Its volume ends 6% smaller than in the measured structure from which it began. The calculation leaves out thermal and zero-point expansion."]}, "run_times": {"this_calculation": ["r²SCAN+rVV10 single point, 21 runs (spin-polarised): from 13 s (38 atoms, 24 k-points) to 36 s (76 atoms, 12 k-points) on 16 vCPUs (Intel Xeon), summing to 8.2 min."]}}